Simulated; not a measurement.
{"formula": "BaIr2Zn3", "space_group": "Cmcm", "property": "relaxed structure and formation energy", "method": {"name": "r²SCAN", "program": "dft", "known_error": "On alloys and other crystals with few anions or none in our tests, it missed measured formation enthalpies by 0.05 eV per atom and volumes by 1.5% on average. Its competing phases and elements may have used any of our builds. Put on one zero, their energies agreed within 0.13 meV per atom in nine of ten, but about one magnetic run in fifty ended in another state."}, "notes": ["A learned potential took the relaxation's first steps, and DFT finished it. No distortion of lower symmetry was looked for, except any that an order of spins or orbitals brings, so the crystal may be unstable against one.", "The values with spin–orbit coupling rest on a further run, with no atom moved. All the others leave it out.", "The hull is built from a list of measured and predicted phases of these elements, in the same method. Most of those were relaxed by a learned potential and then loosely by DFT, which in a few left the potential's cell as it was.", "In our tests the cohesive energies of 22 transition metals missed by 0.4 eV per atom on average, and a compound carries its elements' errors in proportion.", "The states at the Fermi level are averaged over about 0.1 eV.", "A label such as Zn1 counts that element's sites, in the structure's order.", "The formation energy is relative to bcc Ba, fcc Ir and hcp Zn.", "Our list of phases has no other structure of this formula, so none was compared."], "values": {"formation_energy_eV_per_atom": -0.351, "energy_above_hull_meV_per_atom": 8, "cohesive_energy_eV_per_atom": 3.8, "band_gap_eV": 0.0, "states_at_fermi_level_per_eV_per_atom": 0.55, "unenhanced_sommerfeld_coefficient_mJ_per_K2_per_mol_of_atoms": 1.29, "density_g_per_cm3": 10.23, "volume_Å3_per_atom": 19.43, "magnetic_order": "none", "formation_energy_with_spin_orbit_eV_per_atom": -0.351, "band_gap_with_spin_orbit_eV": 0.0, "states_at_fermi_level_with_spin_orbit_per_eV_per_atom": 0.5, "dimensions_of_bonding": 3, "is_polar": false, "nearest_neighbours_Å": {"Ir–Zn": 2.54, "Ba–Zn": 3.17}, "neighbours": {"Ba": "11 Zn at 3.17 to 3.78 Å, 8 Ir (4 at 3.60 and 4 at 3.72 Å) and 2 Ba at 3.81 Å", "Ir": "6 Zn (2 at 2.54, 2 at 2.56 and 2 at 2.57 Å), 2 Ir at 2.82 Å and 2 Ba at 3.60 Å", "Zn1": "4 Ir at 2.56 Å, 4 Zn (2 at 2.68 and 2 at 2.98 Å) and 3 Ba (1 at 3.23 and 2 at 3.62 Å)", "Zn2": "4 Ir (2 at 2.54 and 2 at 2.57 Å), 3 Zn (1 at 2.68 and 2 at 2.99 Å) and 4 Ba (1 at 3.17, 2 at 3.56 and 1 at 3.78 Å)"}, "lowest_mixture_of_other_formulas": [{"formula": "BaIrZn3", "space_group": "Imma", "share_of_atoms": 0.476, "formation_energy_eV_per_atom": -0.393, "structure_is_from": "OQMD"}, {"formula": "Ir4Zn9", "space_group": "I4/mmm", "share_of_atoms": 0.309, "formation_energy_eV_per_atom": -0.305, "structure_is_from": "our own calculations"}, {"formula": "BaIr2", "space_group": "P4_332", "share_of_atoms": 0.214, "formation_energy_eV_per_atom": -0.362, "structure_is_by_analogy": true}], "energy_above_that_mixture_meV_per_atom": 8}, "structure": {"cell": {"a": 10.268, "b": 8.053, "c": 5.639}, "sites": [["Ba", "4c", 0, 0.159, 0.25], ["Ir", "8e", 0.2978, 0, 0], ["Zn", "4c", 0, 0.5598, 0.25], ["Zn", "8g", 0.2033, 0.7676, 0.25]], "relaxed_in": "r²SCAN", "before_relaxation": {"source": "a calculated one from the Alexandria database", "space_group": "Cmcm", "cell": {"a": 10.333, "b": 8.201, "c": 5.686}, "sites": [["Ba", "4c", 0, 0.1609, 0.25], ["Ir", "8e", 0.2957, 0, 0], ["Zn", "4c", 0, 0.5568, 0.25], ["Zn", "8g", 0.2023, 0.7673, 0.25]]}}, "notes_on_the_results": {"notes": ["The relaxed crystal is itself among the listed phases, one from Alexandria.", "No lower state came from starting with parallel or opposed spins."]}, "run_times": {"relaxation_and_ground_state": ["The learned potential PET-MAD, first guess at the structure, which DFT may not use (12 atoms): 14 s on 4 vCPUs (AMD EPYC).", "r²SCAN single point, 9 runs (12 atoms): from 14 s (160 k-points, light settings) to 43 s (160 k-points, spin-polarised, light settings) on 4 vCPUs (AMD EPYC), summing to 4.1 min.", "r²SCAN single point, 3 runs (spin-polarised, light settings): from 12 s (12 atoms, 160 k-points) to 22 s (24 atoms, 96 k-points) on 16 vCPUs (AMD EPYC), summing to 49 s.", "r²SCAN relaxation (12 atoms, 180 k-points, 5 steps): 13 s on 16 vCPUs (AMD EPYC).", "r²SCAN single point with band energies (12 atoms, 192 k-points, bands at 171 k-points): 20 s on 16 vCPUs (AMD EPYC).", "r²SCAN single point with density of states (12 atoms, 105 k-points, 840-point k-mesh for the density of states): 11 s on 16 vCPUs (AMD EPYC).", "r²SCAN+SOC single point with density of states (12 atoms, 105 k-points, 840-point k-mesh for the density of states): 46 s on 16 vCPUs (AMD EPYC).", "Together these used 55 vCPU-minutes."]}}